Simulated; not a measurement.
{"material": "amorphous Ge₀.₈Al₀.₂O₁.₉ on 4H-SiC", "family": "amorphous insulators on GaN and silicon carbide", "design": {"channel": "4H-SiC", "host": "Ge", "guest": "Al", "share": 0.2, "nitrogen": 0}, "what": "one cell of amorphous Ge₀.₈Al₀.₂O₁.₉", "formula": "Al8Ge32O76", "method": "Quenched from the melt with the learned potential PET-MAD, which also gave the vibrations, and relaxed with its cell in r²SCAN (our DFT code). The gap with vibrations is from one snapshot, so its difference from the gap at rest is noisy. A gap is at Γ. It passes over one filled level for every 20 anions, and up to as many empty ones that are spread over fewer than ten atoms. The optical permittivity is from r²SCAN in VASP.", "check_against_measurements": {"summary": "Barriers for holes were compared with 18 photoemission values from three groups, mostly of simple oxides on GaN. A change of insulator within one group's values was 0.63 eV off, against 1.03 eV for predicting no change, but among the metal oxides alone it was hardly better than predicting no change. Barriers for electrons failed the same check (1.6 eV off, no better than no change), and oxynitrides, the interface's own dipole and the other properties are unchecked.", "properties": {"barrier for holes": {"bar": "missed, with an error in a change of 0.63 eV, where 0.5 was allowed and predicting no change gives 1.03", "least_change_taken_as_resolved": "0.65 eV"}}, "failed": {"barrier for electrons": "an error in a change of 1.63 eV, against a bar of 0.50 and 1.60 for predicting no change"}}, "known_limit": "Against 12 measured cases on GaN and SiC, ten of this method's conduction edges were within about 0.8 eV, as often high as low. MgO's was about 3 eV too low, and that of an oxide of Al and Ti 1.5 eV too high. So a change in the barrier for electrons between insulators was no better than predicting none.", "caveats": ["By our own rule, a cell is partly crystallised if its cations' strongest Bragg peak is over half a perfect crystal's. Glassy ones have 0.15 to 0.4 of it, and some lie between.", "The hybrid's gaps of these glasses can miss those of real films by about 2 eV either way. Silica's is 9.9 eV against a measured 8.9 (Afanas'ev and Stesmans, 2000), and MgO's barriers on GaN are 2.3 eV for holes and 0.1 for electrons, against a measured 1.2 and 2.8 (Supardan and colleagues, 2019)."], "quench_ps": 14.4, "partly_crystallised": false, "density_g_cm3": 3.301, "optical_permittivity_zz": 2.521, "gap_ev": {"r2scan": 3.611, "hse06": 4.805, "dielectric_dependent_pbe0": 7.126, "dielectric_dependent_pbe0_with_vibrations": 6.925}, "cations": {"Al": {"anions_around": 4.125, "median_bond_angstrom": 1.769}, "Ge": {"anions_around": 4.125, "median_bond_angstrom": 1.751}}, "largest_force_left_ev_angstrom": 0.024, "structure_from_learned_potential": {"lattice_angstrom": [[12.421, 0.0, 0.0], [0.0, 12.421, 0.0], [0.0, 0.0, 12.421]], "sites_fractional": [["Al", 0.1752, 0.1556, 0.6574], ["O", 0.4146, 0.4392, 0.7252], ["O", 0.8731, 0.4536, 0.7273], ["O", 0.243, 0.9609, 0.8646], ["O", 0.2762, 0.0582, 0.6548], ["O", 0.3836, 0.878, 0.2142], ["Ge", 0.999, 0.1595, 0.9322], ["Al", 0.9549, 0.2763, 0.1377], ["O", 0.17, 0.6006, 0.5026], ["Ge", 0.5834, 0.1564, 0.6443], ["O", 0.2785, 0.0742, 0.1945], ["O", 0.0822, 0.2641, 0.9069], ["Ge", 0.6163, 0.1427, 0.0837], ["Ge", 0.7417, 0.8592, 0.93], ["O", 0.1728, 0.237, 0.3103], ["O", 0.5372, 0.2615, 0.7224], ["O", 0.3842, 0.7976, 0.9719], ["Ge", 0.4014, 0.077, 0.4629], ["O", 0.7837, 0.5102, 0.9275], ["O", 0.4457, 0.9228, 0.7808], ["Ge", 0.3615, 0.5703, 0.6958], ["Al", 0.2484, 0.3931, 0.771], ["O", 0.9196, 0.2562, 0.6214], ["O", 0.4051, 0.1251, 0.8346], ["Al", 0.7838, 0.198, 0.9245], ["Ge", 0.348, 0.6767, 0.9206], ["O", 0.1901, 0.9079, 0.0781], ["O", 0.6402, 0.4753, 0.7473], ["O", 0.4149, 0.6227, 0.5784], ["O", 0.4964, 0.2062, 0.044], ["O", 0.2054, 0.6476, 0.9044], ["O", 0.8127, 0.8856, 0.0489], ["O", 0.3124, 0.9733, 0.4301], ["O", 0.3479, 0.2047, 0.4662], ["Ge", 0.2288, 0.5148, 0.0148], ["Ge", 0.5406, 0.9329, 0.6682], ["O", 0.5936, 0.0302, 0.1671], ["O", 0.2177, 0.387, 0.4709], ["O", 0.088, 0.5014, 0.3161], ["Ge", 0.3759, 0.755, 0.5439], ["Ge", 0.3119, 0.867, 0.3373], ["O", 0.4978, 0.0814, 0.3605], ["Ge", 0.9077, 0.8197, 0.522], ["O", 0.0589, 0.8225, 0.9038], ["O", 0.6663, 0.8655, 0.6561], ["O", 0.4706, 0.8521, 0.5738], ["Ge", 0.5437, 0.3962, 0.6836], ["Al", 0.3316, 0.0211, 0.7725], ["O", 0.0587, 0.0986, 0.7219], ["O", 0.1337, 0.5842, 0.0973], ["Al", 0.1749, 0.2908, 0.0124], ["Ge", 0.0928, 0.4735, 0.1799], ["Ge", 0.3228, 0.9658, 0.1234], ["Ge", 0.6718, 0.3362, 0.489], ["O", 0.002, 0.4582, 0.5347], ["Ge", 0.1159, 0.48, 0.4543], ["O", 0.8626, 0.6588, 0.0811], ["O", 0.0373, 0.0309, 0.9719], ["Ge", 0.1334, 0.9348, 0.9401], ["Ge", 0.8652, 0.7881, 0.1351], ["Ge", 0.0962, 0.904, 0.2048], ["O", 0.6864, 0.2471, 0.1467], ["Ge", 0.3956, 0.1477, 0.9687], ["O", 0.3608, 0.7543, 0.404], ["O", 0.4881, 0.0612, 0.5814], ["O", 0.8935, 0.2114, 0.022], ["O", 0.0401, 0.7786, 0.5043], ["O", 0.7976, 0.7417, 0.4698], ["O", 0.6203, 0.0485, 0.7245], ["O", 0.1287, 0.1802, 0.5274], ["O", 0.0869, 0.2198, 0.1143], ["O", 0.07, 0.6918, 0.7088], ["O", 0.2528, 0.7752, 0.6121], ["O", 0.6679, 0.2042, 0.5438], ["O", 0.8885, 0.8469, 0.6575], ["O", 0.409, 0.6591, 0.7959], ["Ge", 0.2121, 0.2474, 0.4421], ["O", 0.6744, 0.3298, 0.3504], ["O", 0.5589, 0.4026, 0.5433], ["Ge", 0.8991, 0.3926, 0.6023], ["Ge", 0.9298, 0.1381, 0.6936], ["O", 0.6443, 0.9057, 0.3678], ["O", 0.9992, 0.8131, 0.1684], ["O", 0.274, 0.1939, 0.0082], ["O", 0.1792, 0.8403, 0.2978], ["O", 0.9806, 0.4139, 0.1268], ["O", 0.7364, 0.3058, 0.8544], ["O", 0.7293, 0.1094, 0.3296], ["O", 0.3595, 0.5702, 0.0131], ["O", 0.2192, 0.2751, 0.7168], ["O", 0.2279, 0.41, 0.9141], ["O", 0.2322, 0.5231, 0.7154], ["O", 0.7843, 0.4102, 0.5247], ["O", 0.8286, 0.0563, 0.6409], ["Ge", 0.8532, 0.6298, 0.944], ["Ge", 0.6158, 0.0301, 0.3075], ["O", 0.6889, 0.1085, 0.9708], ["O", 0.9837, 0.6093, 0.8939], ["O", 0.7783, 0.7308, 0.881], ["O", 0.6045, 0.8698, 0.9419], ["Ge", 0.7491, 0.2374, 0.2729], ["O", 0.2063, 0.4005, 0.1112], ["Ge", 0.784, 0.9345, 0.6989], ["Ge", 0.0819, 0.6956, 0.8471], ["Ge", 0.7701, 0.8418, 0.3707], ["Al", 0.1535, 0.1401, 0.2142], ["O", 0.8841, 0.2569, 0.2555], ["O", 0.0617, 0.0329, 0.2316], ["O", 0.4093, 0.9999, 0.0139], ["O", 0.8801, 0.9198, 0.4211], ["Al", 0.4719, 0.8953, 0.9226], ["O", 0.7814, 0.7817, 0.2455], ["O", 0.7966, 0.9483, 0.8372], ["Ge", 0.7607, 0.4344, 0.8119], ["Ge", 0.1313, 0.7074, 0.5838], ["O", 0.8903, 0.1512, 0.835]]}, "structure_after_r2scan": {"lattice_angstrom": [[12.193, -0.216, 0.246], [-0.216, 12.731, 0.002], [0.246, 0.002, 12.182]], "sites_fractional": [["Al", 0.1901, 0.1733, 0.6604], ["O", 0.422, 0.4576, 0.7247], ["O", 0.8849, 0.4283, 0.7476], ["O", 0.2353, 0.9717, 0.8486], ["O", 0.2926, 0.0715, 0.6402], ["O", 0.3725, 0.8866, 0.211], ["Ge", 0.0036, 0.158, 0.9093], ["Al", 0.9529, 0.2555, 0.1365], ["O", 0.1894, 0.5983, 0.4942], ["Ge", 0.5885, 0.1702, 0.6551], ["O", 0.2749, 0.0776, 0.1832], ["O", 0.0877, 0.267, 0.902], ["Ge", 0.616, 0.1274, 0.094], ["Ge", 0.7416, 0.8546, 0.9227], ["O", 0.1738, 0.2344, 0.3087], ["O", 0.5241, 0.2726, 0.7223], ["O", 0.3717, 0.8083, 0.9695], ["Ge", 0.3743, 0.0684, 0.4941], ["O", 0.7732, 0.5077, 0.9374], ["O", 0.4502, 0.9329, 0.7771], ["Ge", 0.3704, 0.5864, 0.6924], ["Al", 0.2654, 0.4058, 0.7668], ["O", 0.9238, 0.2545, 0.6041], ["O", 0.4116, 0.129, 0.8277], ["Al", 0.7819, 0.1896, 0.926], ["Ge", 0.3407, 0.6854, 0.9235], ["O", 0.179, 0.9126, 0.0712], ["O", 0.6525, 0.4691, 0.7511], ["O", 0.4285, 0.646, 0.5749], ["O", 0.5031, 0.196, 0.05], ["O", 0.1983, 0.6522, 0.9037], ["O", 0.8124, 0.8818, 0.0418], ["O", 0.2724, 0.9766, 0.445], ["O", 0.3548, 0.2003, 0.4597], ["Ge", 0.2232, 0.5145, 0.0173], ["Ge", 0.5497, 0.9524, 0.6609], ["O", 0.5872, 0.0189, 0.1809], ["O", 0.2373, 0.3879, 0.4593], ["O", 0.0803, 0.486, 0.3241], ["Ge", 0.3785, 0.7704, 0.5404], ["Ge", 0.3005, 0.8837, 0.3414], ["O", 0.4619, 0.0305, 0.3764], ["Ge", 0.9078, 0.7989, 0.5106], ["O", 0.055, 0.8233, 0.8927], ["O", 0.6712, 0.8827, 0.6395], ["O", 0.4601, 0.8792, 0.572], ["Ge", 0.5487, 0.4032, 0.6836], ["Al", 0.3399, 0.0263, 0.7656], ["O", 0.0675, 0.1207, 0.7336], ["O", 0.1167, 0.5714, 0.0992], ["Al", 0.178, 0.2917, 0.0096], ["Ge", 0.0817, 0.4597, 0.1846], ["Ge", 0.3146, 0.967, 0.1169], ["Ge", 0.6925, 0.349, 0.4955], ["O", 0.0306, 0.4563, 0.56], ["Ge", 0.133, 0.4763, 0.4559], ["O", 0.8465, 0.6596, 0.0851], ["O", 0.0308, 0.0324, 0.9575], ["Ge", 0.1259, 0.9366, 0.9321], ["Ge", 0.8517, 0.7875, 0.1344], ["Ge", 0.0829, 0.9064, 0.2083], ["O", 0.6859, 0.2295, 0.1598], ["Ge", 0.4028, 0.1503, 0.9655], ["O", 0.3589, 0.7746, 0.4], ["O", 0.4998, 0.0745, 0.5842], ["O", 0.8972, 0.2014, 0.0135], ["O", 0.0357, 0.7456, 0.4905], ["O", 0.7852, 0.7305, 0.4686], ["O", 0.6323, 0.0627, 0.7268], ["O", 0.1355, 0.1909, 0.5336], ["O", 0.0901, 0.2148, 0.1114], ["O", 0.0634, 0.6803, 0.704], ["O", 0.249, 0.7743, 0.612], ["O", 0.6904, 0.2287, 0.5693], ["O", 0.8935, 0.8364, 0.6474], ["O", 0.4124, 0.6705, 0.7981], ["Ge", 0.2233, 0.2503, 0.4365], ["O", 0.7003, 0.3301, 0.356], ["O", 0.5734, 0.4133, 0.5413], ["Ge", 0.9135, 0.3904, 0.6118], ["Ge", 0.9382, 0.143, 0.6806], ["O", 0.6366, 0.9, 0.3867], ["O", 0.9869, 0.8138, 0.17], ["O", 0.2856, 0.2094, 1.0], ["O", 0.1678, 0.8462, 0.2973], ["O", 0.9684, 0.3925, 0.1406], ["O", 0.7242, 0.2991, 0.8746], ["O", 0.6951, 0.1097, 0.3616], ["O", 0.351, 0.5829, 0.0185], ["O", 0.2462, 0.2857, 0.7147], ["O", 0.2319, 0.4178, 0.9113], ["O", 0.2395, 0.5307, 0.7096], ["O", 0.8067, 0.4253, 0.5304], ["O", 0.8573, 0.0456, 0.6225], ["Ge", 0.841, 0.6288, 0.9462], ["Ge", 0.5944, 0.0163, 0.3258], ["O", 0.6908, 0.0935, 0.9771], ["O", 0.9753, 0.6109, 0.8967], ["O", 0.7715, 0.726, 0.8783], ["O", 0.6021, 0.8661, 0.9354], ["Ge", 0.7479, 0.2188, 0.2863], ["O", 0.2017, 0.3995, 0.112], ["Ge", 0.7988, 0.9316, 0.6861], ["Ge", 0.077, 0.6956, 0.8438], ["Ge", 0.7583, 0.8331, 0.3746], ["Al", 0.1503, 0.1386, 0.213], ["O", 0.8859, 0.214, 0.2576], ["O", 0.0532, 0.0331, 0.2327], ["O", 0.4071, 0.0034, 0.0052], ["O", 0.8847, 0.8988, 0.4104], ["Al", 0.471, 0.8991, 0.9183], ["O", 0.756, 0.7853, 0.242], ["O", 0.804, 0.942, 0.8273], ["Ge", 0.7608, 0.4224, 0.8271], ["Ge", 0.1329, 0.6961, 0.5772], ["O", 0.8849, 0.1557, 0.8209]]}, "run_times": ["r²SCAN and HSE06 on the channel's crystal in our DFT code (8 atoms): 8 s on 16 vCPUs (Intel Xeon).", "melt, quench and vibrations of the glass with PET-MAD, 6 runs (116 atoms): 2,200 to 2,791 s each on 4 vCPUs (AMD EPYC).", "r²SCAN relaxation of the glass in our DFT code, 6 runs (116 atoms): 243 to 450 s each on 16 vCPUs (Intel Xeon).", "levels of the glass in our DFT code, once with HSE06 and twice with dielectric-dependent PBE0, 6 runs (116 atoms): 543 to 1,738 s each on 16 vCPUs (Intel Xeon).", "melt and quench of the insulator on the channel with PET-MAD, 10 runs (296 atoms): 843 to 3,537 s each on 16 vCPUs (AMD EPYC, Intel Xeon).", "r²SCAN relaxation of the stack in our DFT code, 10 runs (392 atoms): 202 to 500 s each on 16 vCPUs (Intel Xeon)."]}